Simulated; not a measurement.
{"formula": "VSi2", "space_group": "P6_422", "property": "relaxed structure and ground state", "method": {"name": "LAK", "program": "VASP 6.6.1", "in_general": "The crystal is relaxed with density functional theory in VASP, a plane-wave PAW code, using LAK, a meta-GGA functional, with spin. DFT starts from a learned potential's guess (PET-MAD or PET-OMat) where that lies near the starting structure, and from the starting structure too where the guess goes far. A few collinear magnetic orders are tried wherever a moment survives, and the relaxation keeps the starting symmetry unless such an order lowers it. All this is at 0 K, for perfectly ordered crystals, without zero-point energy, spin–orbit coupling, a Hubbard U or long-range dispersion forces. VASP gives the energies, forces and stresses, and our own optimiser moves the atoms and the cell, with the stress corrected for the finite cutoff."}, "caution": "Some of these results are doubtful; see the notes after them.", "values": {"volume_Å3_per_atom": 12.64, "density_g_per_cm3": 4.69, "formation_energy_eV_per_atom": -0.361, "band_gap_eV": 0.0, "magnetic_order": "ferromagnetic", "net_spin_moment_μB_per_formula_unit": 0.28, "largest_atomic_spin_moment_μB": 0.27}, "structure": {"cell": {"a": 4.549, "c": 6.352}, "sites": [["V", "3c", 0.5, 0, 0], ["Si", "6i", 0.1622, 0.3244, 0]], "relaxed_in": "LAK", "starting_structure": "a measured one from the Crystallography Open Database", "before_relaxation": {"space_group": "P6_422", "cell": {"a": 4.573, "c": 6.374}, "sites": [["V", "3c", 0.5, 0, 0], ["Si", "6i", 0.1626, 0.3252, 0]]}}, "measured": ["Measured at an unlisted temperature: a = 4.573 Å and c = 6.374 Å (Materials Research Society Symposia Proceedings 646 N4.3.1, 2001; COD 1532198). The relaxed volume is 1.4% smaller. In the measured cell, the relaxed fractional coordinates put every atom within 0.01 Å of its measured place."], "notes_on_the_results": {"notes": ["Relaxed VSi₂: space group P6_422, 9 atoms in the primitive cell, 12.64 Å³ per atom, 4.69 g/cm³", "Neighbours: V has 10 Si (4 at 2.50, 4 at 2.61 and 2 at 2.66 Å) and 4 V at 3.11 Å. Si has 5 Si (2 at 2.47, 1 at 2.56 and 2 at 2.66 Å) and 5 V (2 at 2.50, 2 at 2.61 and 1 at 2.66 Å).", "Formation energy: −0.361 eV per atom, from bcc V (space group Im-3m, antiferromagnetic in LAK, unlike the real metal) and Si (space group Fd-3m).", "Magnetism: ferromagnetic, with a net moment of 0.28 μB per formula unit (μ₀M = 0.087 T). The moments within atomic spheres, whose radii are about 0.4 of each atom's shortest bond and so grow with it, are V 0.27 μB. DFT often gives a metal weak moments that the real one lacks, so these may not be real.", "This is the lowest state found from seven collinear starts. On the structure relaxed from parallel spins, rougher runs with fewer k-points give the states these energies in meV per V: parallel, 0; no moments, +1.5. With the full k-points, and relaxed only where that promised a gain, the best other state lies 5.0 meV per V higher.", "Band gap (LAK): none, so it is a metal. The density of states at the Fermi level, averaged over about 0.1 eV, is 0.41 per eV per atom. Its spin polarisation is 25%, in favour of the majority spin."]}, "run_times": {"this_calculation": ["VASP, LAK single point, 10 runs: from 45 s (9 atoms, 245 k-points, light settings) to 6.8 min (18 atoms, 147 k-points, spin-polarised, light settings) on 4 vCPUs, summing to 35 min.", "VASP, LAK single point, 3 runs (18 atoms, spin-polarised, light settings): from 4.6 min (120 k-points) to 6.9 min (147 k-points) on 16 vCPUs (Intel Xeon), summing to 18 min.", "The learned potential PET-OMat, finite-difference Hessian to precondition DFT's relaxation, 3 runs (9 atoms): 10 to 12 s each on 4 vCPUs (AMD EPYC), summing to 33 s.", "VASP, LAK relaxation, 3 runs (9 atoms, spin-polarised): from 3.1 min to 5.8 min (both of those: 245 k-points, 4 steps) on 16 vCPUs, summing to 13 min.", "VASP, LAK single point with band energies (9 atoms, 567 k-points, bands at 109 k-points, spin-polarised): 3.4 min on 16 vCPUs (AMD EPYC).", "Together these used 12 vCPU-hours."]}}